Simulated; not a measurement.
{"formula": "Sr2Fe2O5", "space_group": "Pbam", "property": "refractive index and optical absorption", "method": {"name": "r²SCAN+U by independent particles, moved to HSE06's gap, without excitons, local fields, phonons or spin–orbit coupling", "program": "dft", "known_error": "We have no test on magnets, and in our tests on 54 other crystals with direct gaps over 1.2 eV, it missed the refractive index measured below the gap by 3% on average."}, "notes": ["In a magnet one shift for all transitions is crude, and those within an ion's own shell, which colour many such crystals, are missing.", "The onsets share the error of HSE06's gap. In our tests on 44 magnetic insulators of 3d metals, HSE06 missed the measured gap, mostly an edge of absorption, by 0.7 eV on average, and was usually too wide.", "The remaining notes are on the crystal's structure and ground state.", "In our tests on oxides, the gap in r²SCAN with a U missed measured ones by 0.5 eV on average, and was about as often too wide as too narrow.", "r²SCAN+U can choose the wrong magnetic order, or give one to a crystal that really has none."], "structure": {"cell": {"a": 5.613, "b": 11.023, "c": 3.774}, "sites": [["Sr", "4g", 0.2212, 0.1281, 0], ["Fe", "4h", 0.25, 0.8697, 0.5], ["O", "2b", 0, 0, 0.5], ["O", "4g", 0.1891, 0.4018, 0], ["O", "4h", 0.0397, 0.7363, 0.5]], "relaxed_in": "r²SCAN+U (U = 2.5 eV on Fe)", "starting_structure": "a guess, made by putting other elements into another crystal's structure, and relaxing or resizing it with learned potentials"}, "values": {"refractive_index_at_long_wavelengths": 2.1, "electronic_permittivity": 4.4, "refractive_index_at_589_nm": 2.18, "refractive_index_at_589_nm_by_polarisation": {"along a": 2.15, "along b": 2.17, "along c": 2.23}, "birefringence_at_long_wavelengths": 0.063, "birefringence_at_589_nm": 0.077, "abbe_number": 17, "onset_of_direct_absorption_at_1_per_μm_eV": 3.93, "onset_above_band_gap_eV": 0.13, "onset_of_direct_absorption_at_10_per_μm_eV": 4.11, "direct_absorption_at_589_nm_per_μm": 0, "efficiency_of_an_ideal_solar_cell_0.5_μm_thick_by_direct_absorption_percent": 0.1}, "ground_state": {"method": "r²SCAN+U", "program": "dft", "energy_above_hull_meV_per_atom": 9, "magnetic_order": "antiferromagnetic"}, "notes_on_the_results": {"notes": ["Every transition is moved up by 1.05 eV, which makes the least direct gap 3.83 eV, as in HSE06. The band gap in HSE06 is 3.79 eV, and without phonons nothing is absorbed between the two.", "The transition across r²SCAN+U's least direct gap is forbidden or nearly so: its Kane energy 2|p|²/m is under 0.01 eV. The first transition at that point whose mean Kane energy is 1 eV or more lies 1.44 eV higher.", "The polarisations' onsets lie close together: their spread, from where one reaches 1 per μm to where all do, is 0.02 eV.", "Up to 11 eV, the mean ε₂, smoothed by 0.1 eV, has peaks of 5.2 at 4.4 eV and 6.3 at 5.3 eV.", "The remaining notes are on the crystal's structure and ground state.", "The crystal lies 9 meV per atom above another structure of this formula, one from the Materials Project in space group Pbcm."]}, "run_times": {"this_property": ["HSE06 single point with band energies (36 atoms, 18 k-points, bands at 9 k-points, spin-polarised): 72 s on 32 vCPUs (Intel Xeon).", "r²SCAN+U single point with independent-particle optics (36 atoms, 90 k-points, 45-point k-mesh for the optics, 347 bands, k·p interpolation between the k-points, spin-polarised): 2.5 min on 16 vCPUs (Intel Xeon).", "r²SCAN+U single point with independent-particle optics (36 atoms, 90 k-points, 1 k-point for the optics, 135 empty bands, spin-polarised): 65 s on 16 vCPUs (Intel Xeon).", "Together these used 97 vCPU-minutes."]}}